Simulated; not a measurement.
{"material": "I4/m Nb₄N₅(001) on Pm-3m ScAl₃(111)", "family": "joints between two conductors", "design": {"substrate": "ScAl3", "film": "Nb4N5", "fit": 1}, "method": "One abrupt interface between two stoichiometric slabs in vacuum, at 0 K, with the film strained to the substrate. Indices are on the axes of each space group's standard setting. Each crystal was relaxed beforehand in r²SCAN+rVV10 in VASP. The learned potential PET-MAD ranked its faces and endings, and with D3 chose the arrangement, and but for magnetic metals and some other magnets set the film's thinning and inner displacements and each slab's far face, which DFT holds as they are. r²SCAN+rVV10 in our DFT code (PAW, 480 eV, dipole correction) relaxed up to 6 Å on each side of the interface, and the same atoms of each slab alone, for up to three pairs of endings. The values are those of the pair with the highest work of separation less the cost of its two cuts, which is the potential's less what the bare slabs gain in DFT.", "check_against_measurements": {"summary": "The works were compared with published values for 30 pairs. The 6 pairs of solid elements, whose values rest on estimated surface energies, were 0.27 J/m² off (root mean square), but the 24 of a metal on a carbide, nitride or boride, mostly measured as liquid drops and then raised by 28% (the median by which the solid metals' calculated surface energies exceed their liquids' measured surface tensions), were 1.3 J/m² too high on average, and their differences hardly beat predicting none (1.15 against 1.26 J/m²). The work functions of 41 faces, nearly all of elements, were 0.31 eV off, and 0.11 eV too low on average. Works between other compounds, and the distance, are unchecked. About a fifth of the library was added after this comparison: most of its magnets, ordered alloys and semimetals, every crystal of over 24 atoms, and those with Pr, Nd or a noble gas.", "properties": {"work of separation": {"bar": "missed, with an error in a change of 1.18 J/m², against a bar of 0.45 and 1.44 for predicting no change", "least_change_taken_as_resolved": "1.45 J/m²"}, "contact potential": {"bar": "missed, with an error in a change of 0.41 eV, against a bar of 0.30 and 0.82 for predicting no change", "least_change_taken_as_resolved": "0.45 eV"}}}, "warnings": ["Nothing tests how far the two crystals would react in time, or whether this interface could be grown. Other faces, endings or oxygen contents can give very different values."], "caution": "Some of these results are doubtful; see the notes after them.", "substrate": {"formula": "ScAl3", "space_group": "Pm-3m", "lattice_lengths_A": [4.079, 4.079, 4.079], "face": "(111)", "cells_in_the_ending": 1, "outer_planes_before_relaxing": "ScAl₃, ScAl₃ at 2.4 Å", "on_the_relaxed_bare_face": "each element's outermost atom lies at a depth of 0.0 Å for Al and 0.2 Å for Sc", "bare_work_function_eV": 4.37}, "film": {"formula": "Nb4N5", "space_group": "I4/m", "lattice_lengths_A": [6.866, 6.866, 4.275], "face": "(001)", "cells_in_the_ending": 1, "outer_planes_before_relaxing": "Nb₄N₅, Nb₄N₅ at 2.1 Å", "on_the_relaxed_bare_face": "each element's outermost atom lies at a depth of 0.0 Å for N and 0.3 Å for Nb", "note": "The lattice lengths are the unstrained crystal's, and the bare levels the strained film's.", "bare_work_function_eV": 3.13}, "fit": "3 cells of Nb₄N₅(001) on 5 of ScAl₃(111), with [110] along [1-21], in 144.1 Å² and 262 atoms; the film is strained by +2.9% and −1.0% in the plane and −0.3% along its normal", "values": {"work_of_separation_J_per_m2": 1.76, "shortest_distance_across_A": 1.96, "contact_potential_eV": -1.24}, "standard_errors": {}, "definitions": {"work_of_separation_J_per_m2": "The energy to part the interface into two relaxed slabs, with the film still strained.", "shortest_distance_across_A": "The shortest distance between an atom of the substrate and one of the film.", "contact_potential_eV": "The film's work function less the substrate's, on the bare faces that join."}, "search": ["the learned potential PET-MAD, with D3's dispersion, relaxed 32 placings, and has a work of separation of 1.92 J/m² for this one", "ScAl₃ ends, before relaxing and in one cell of its face, in ScAl₃, ScAl₃ at 2.4 Å", "Nb₄N₅ ends, before relaxing and in one cell of its face, in Nb₄N₅, Nb₄N₅ at 2.1 Å"], "other_endings": [], "bonding": "shortest distance across 1.96 Å (N–Al, the film's atom first); contacts within 1.17 times their covalent radii and 0.7 Å of both atoms' shortest: N–Al 5.6 per nm² at 1.96–2.18 Å, N–Sc 6.2 per nm² at 2.19–2.41 Å, Nb–Al 6.2 per nm² at 2.70–3.22 Å, Nb–Sc 1.4 per nm² at 2.94–2.96 Å", "structure": {"cell_A": [[0.0, 9.993, 0.0], [-14.423, -4.996, 0.0], [0.0, 0.0, 35.84]], "symbols": "Sc Al Al Al Sc Al Al Al Sc Al Al Al Sc Al Al Al Sc Al Al Al Sc Al Al Al Sc Al Al Al Sc Al Al Al Sc Al Al Al Sc Al Al Al Sc Al Al Al Sc Al Al Al Sc Al Al Al Sc Al Al Al Sc Al Al Al Sc Al Al Al Sc Al Al Al Sc Al Al Al Sc Al Al Al Sc Al Al Al Sc Al Al Al Sc Al Al Al Sc Al Al Al Sc Al Al Al Sc Al Al Al Nb Nb Nb Nb N N N N N Nb Nb Nb Nb N N N N N Nb Nb Nb Nb N N N N N Nb Nb Nb Nb N N N N N Nb Nb Nb Nb N N N N N Nb Nb Nb Nb N N N N N Nb Nb Nb Nb N N N N N Nb Nb Nb Nb N N N N N Nb Nb Nb Nb N N N N N Nb Nb Nb Nb N N N N N Nb Nb Nb Nb N N N N N Nb Nb Nb Nb N N N N N Nb Nb Nb Nb N N N N N Nb Nb Nb Nb N N N N N Nb Nb Nb Nb N N N N N Nb Nb Nb Nb N N N N N Nb Nb Nb Nb N N N N N Nb Nb Nb Nb N N N N N", "substrate_atoms": 100, "positions_from_the_learned_potential_A": [[-11.54, 3.33, 6.65], [-7.23, 0.85, 6.57], [-8.66, 3.31, 6.57], [-10.08, 0.85, 6.57], [-11.54, 0.0, 9.03], [-10.09, 2.49, 8.97], [-8.66, 0.01, 8.97], [-12.99, 2.49, 8.97], [-8.65, 1.67, 11.35], [-12.98, 4.16, 11.35], [-11.54, 1.67, 11.35], [-10.1, 4.16, 11.35], [-11.57, 3.23, 13.65], [-7.19, 0.87, 13.78], [-8.71, 3.4, 13.72], [-10.08, 0.84, 13.83], [-11.63, -0.36, 16.16], [-10.0, 2.63, 16.41], [-8.71, 0.08, 16.41], [-12.85, 2.24, 16.46], [-5.77, 3.33, 6.65], [-1.46, 0.85, 6.57], [-2.89, 3.31, 6.57], [-4.31, 0.85, 6.57], [-5.77, 0.0, 9.03], [-4.32, 2.49, 8.97], [-2.89, 0.01, 8.97], [-7.22, 2.49, 8.97], [-2.88, 1.67, 11.35], [-7.21, 4.16, 11.35], [-5.77, 1.67, 11.35], [-4.33, 4.16, 11.35], [-5.77, 3.36, 13.68], [-1.43, 0.83, 13.79], [-2.85, 3.31, 13.8], [-4.28, 0.86, 13.73], [-5.65, 0.51, 16.26], [-3.15, 2.11, 16.59], [-2.71, -0.49, 16.61], [-7.36, 2.71, 15.86], [-8.66, -1.66, 6.65], [-4.35, 5.84, 6.57], [-5.77, -1.69, 6.57], [-7.2, 5.84, 6.57], [-8.66, 5.0, 9.03], [-7.2, 7.49, 8.97], [-5.77, 5.01, 8.97], [-10.11, -2.5, 8.97], [-5.77, 6.66, 11.35], [-10.1, -0.83, 11.35], [-8.65, 6.66, 11.35], [-7.21, -0.83, 11.35], [-8.63, -1.59, 13.66], [-4.38, 5.86, 13.71], [-5.79, -1.6, 13.84], [-7.32, 5.87, 13.67], [-8.85, 5.06, 18.16], [-7.51, 7.38, 16.43], [-6.09, 5.13, 15.83], [-10.03, -2.71, 15.8], [-0.0, 3.33, 6.65], [-10.12, 5.84, 6.57], [-11.54, -1.69, 6.57], [-12.96, -4.15, 6.57], [-0.0, 0.0, 9.03], [-12.97, -2.5, 8.97], [-11.54, 5.01, 8.97], [-1.46, 2.49, 8.97], [-11.54, -3.33, 11.35], [-1.44, 4.16, 11.35], [-0.0, 1.67, 11.35], [-12.98, -0.83, 11.35], [-14.37, -1.7, 13.66], [-10.06, 5.79, 13.63], [-11.48, -1.66, 13.62], [-12.99, -4.29, 13.59], [-14.13, 4.92, 16.11], [-12.64, -2.82, 15.67], [-11.26, 4.92, 15.82], [-0.57, 2.76, 16.59], [-2.89, 8.33, 6.65], [-13.0, 0.85, 6.57], [-0.0, 8.3, 6.57], [-1.43, 5.84, 6.57], [-2.89, 5.0, 9.03], [-1.43, 7.49, 8.97], [-0.0, 5.01, 8.97], [-4.34, 7.49, 8.97], [0.0, 6.66, 11.35], [-4.33, -0.83, 11.35], [-2.88, 6.66, 11.35], [-1.44, 9.16, 11.35], [-2.92, 8.33, 13.78], [-12.98, 0.8, 13.75], [-0.01, 8.31, 13.67], [-1.5, 5.8, 13.74], [-3.25, 5.06, 16.13], [-1.25, 7.43, 15.94], [-0.09, 5.16, 15.96], [-4.79, 7.68, 16.41], [-11.7, -0.82, 28.96], [-1.16, 5.96, 28.96], [-0.13, 2.96, 28.96], [-12.71, 2.18, 28.96], [-13.63, 0.06, 29.27], [-0.26, 7.96, 29.14], [-12.59, -2.82, 29.14], [-10.82, 1.13, 29.17], [-2.04, 4.0, 29.17], [-2.17, 4.14, 26.99], [-10.69, 1.0, 26.98], [-0.09, 8.19, 26.99], [-12.76, -3.06, 26.99], [-13.64, 5.06, 26.96], [-0.2, 3.07, 27.0], [-12.65, 2.06, 27.0], [-1.11, 6.08, 27.01], [-11.75, -0.95, 27.01], [-11.75, -0.83, 24.86], [-1.1, 5.97, 24.86], [-0.06, 3.15, 24.87], [-12.79, 1.98, 24.87], [-13.64, 0.06, 24.85], [-0.25, 8.03, 24.85], [-12.6, -2.89, 24.85], [-10.77, 1.14, 24.85], [-2.08, 3.99, 24.85], [-2.14, 4.16, 22.76], [-10.7, 1.0, 22.75], [-0.06, 8.17, 22.76], [-12.77, -3.03, 22.75], [-13.63, 5.07, 22.76], [-0.24, 3.02, 22.76], [-12.6, 2.12, 22.74], [-1.15, 6.14, 22.79], [-11.68, -0.99, 22.74], [-11.74, -0.85, 20.56], [-1.07, 6.0, 20.67], [-0.04, 3.18, 20.62], [-12.77, 2.02, 20.58], [-13.61, 0.09, 20.65], [-0.22, 8.07, 20.66], [-12.63, -2.9, 20.61], [-10.77, 1.13, 20.62], [-2.08, 4.02, 20.66], [-2.01, 4.2, 18.64], [-10.71, 0.99, 18.56], [-0.22, 7.93, 18.59], [-12.67, -2.75, 18.5], [-13.74, 5.07, 18.38], [-0.25, 3.0, 18.52], [-12.65, 2.19, 18.45], [-1.11, 6.06, 18.52], [-11.73, -0.87, 18.36], [-6.9, 4.18, 28.96], [-10.77, 5.96, 28.96], [-9.75, 2.96, 28.96], [-7.91, 7.17, 28.96], [-8.83, 5.06, 29.27], [-9.87, -2.04, 29.14], [-7.78, 2.17, 29.14], [-6.01, 6.13, 29.17], [-11.65, 4.0, 29.17], [-11.79, 4.14, 26.99], [-5.88, 5.99, 26.98], [-9.7, -1.81, 26.99], [-7.96, 1.94, 26.99], [-8.83, 0.06, 26.96], [-9.81, 3.07, 27.0], [-7.85, 7.06, 27.0], [-10.72, 6.08, 27.01], [-6.94, 4.05, 27.01], [-6.94, 4.16, 24.86], [-10.72, 5.97, 24.86], [-9.68, 3.15, 24.87], [-7.98, 6.98, 24.87], [-8.83, 5.06, 24.85], [-9.87, -1.96, 24.85], [-7.79, 2.11, 24.85], [-5.96, 6.14, 24.85], [-11.69, 3.99, 24.85], [-11.75, 4.17, 22.74], [-5.9, 5.96, 22.73], [-9.67, -1.84, 22.73], [-7.99, 1.97, 22.73], [-8.83, 0.06, 22.75], [-9.85, 3.06, 22.73], [-7.81, 7.07, 22.73], [-10.74, 6.13, 22.77], [-6.92, 4.0, 22.75], [-6.9, 4.13, 20.64], [-10.77, 6.03, 20.64], [-9.7, 3.11, 20.6], [-7.95, 7.01, 20.61], [-8.83, 5.06, 20.45], [-9.83, -1.93, 20.62], [-7.83, 2.08, 20.6], [-5.95, 6.1, 20.57], [-11.71, 4.03, 20.58], [-11.88, 4.28, 18.52], [-5.8, 5.89, 18.45], [-9.8, -1.93, 18.54], [-7.86, 2.03, 18.48], [-8.81, 0.05, 18.49], [-9.86, 3.04, 18.4], [-7.79, 7.08, 18.42], [-10.77, 6.13, 18.5], [-6.91, 4.01, 18.47], [-2.09, 9.17, 28.96], [-5.97, 0.96, 28.96], [-4.94, 7.95, 28.96], [-3.1, 2.18, 28.96], [-4.02, 0.06, 29.27], [-5.07, 2.96, 29.14], [-2.97, 7.17, 29.14], [-1.2, 1.13, 29.17], [-6.84, -1.0, 29.17], [-6.98, -0.86, 26.99], [-1.07, 1.0, 26.98], [-4.9, 3.19, 26.99], [-3.15, 6.93, 26.99], [-4.02, 5.06, 26.96], [-5.01, 8.07, 27.0], [-3.04, 2.06, 27.0], [-5.91, 1.09, 27.01], [-2.13, 9.05, 27.01], [-2.13, 9.16, 24.86], [-5.91, 0.98, 24.86], [-4.87, 8.14, 24.87], [-3.17, 1.98, 24.87], [-4.02, 0.06, 24.85], [-5.06, 3.03, 24.85], [-2.99, 7.1, 24.85], [-1.16, 1.14, 24.85], [-6.89, -1.01, 24.85], [-6.96, -0.86, 22.75], [-1.1, 0.98, 22.75], [-4.89, 3.17, 22.74], [-3.18, 6.95, 22.76], [-4.02, 5.05, 22.76], [-5.06, 8.01, 22.75], [-3.0, 2.12, 22.77], [-5.98, 1.13, 22.74], [-2.09, 8.99, 22.77], [-2.16, 9.13, 20.64], [-5.94, 1.0, 20.56], [-4.9, 8.12, 20.58], [-3.19, 1.91, 20.63], [-4.05, 0.03, 20.66], [-5.03, 3.03, 20.59], [-3.02, 7.06, 20.66], [-1.16, 1.11, 20.67], [-6.91, -1.0, 20.63], [-6.88, -0.87, 18.57], [-1.25, 0.93, 18.62], [-5.02, 2.96, 18.5], [-3.05, 7.13, 18.6], [-3.9, 5.02, 18.39], [-5.0, 7.96, 18.45], [-3.03, 2.12, 18.59], [-5.89, 1.01, 18.39], [-2.21, 9.05, 18.49]], "relaxed_positions_A": [[-11.54, 3.33, 6.65], [-7.23, 0.85, 6.57], [-8.66, 3.31, 6.57], [-10.08, 0.85, 6.57], [-11.54, 0.0, 9.03], [-10.09, 2.49, 8.97], [-8.66, 0.01, 8.97], [-12.99, 2.49, 8.97], [-8.65, 1.67, 11.35], [-12.98, 4.16, 11.35], [-11.54, 1.67, 11.35], [-10.1, 4.16, 11.35], [-11.56, 3.23, 13.71], [-7.18, 0.88, 13.77], [-8.7, 3.37, 13.72], [-10.09, 0.83, 13.79], [-11.6, -0.31, 16.21], [-9.99, 2.57, 16.38], [-8.66, 0.1, 16.43], [-12.84, 2.26, 16.56], [-5.77, 3.33, 6.65], [-1.46, 0.85, 6.57], [-2.89, 3.31, 6.57], [-4.31, 0.85, 6.57], [-5.77, 0.0, 9.03], [-4.32, 2.49, 8.97], [-2.89, 0.01, 8.97], [-7.22, 2.49, 8.97], [-2.88, 1.67, 11.35], [-7.21, 4.16, 11.35], [-5.77, 1.67, 11.35], [-4.33, 4.16, 11.35], [-5.77, 3.36, 13.7], [-1.44, 0.83, 13.76], [-2.88, 3.3, 13.77], [-4.3, 0.87, 13.71], [-5.63, 0.45, 16.26], [-3.12, 2.06, 16.68], [-2.74, -0.53, 16.73], [-7.34, 2.69, 15.89], [-8.66, -1.66, 6.65], [-4.35, 5.84, 6.57], [-5.77, -1.69, 6.57], [-7.2, 5.84, 6.57], [-8.66, 5.0, 9.03], [-7.2, 7.49, 8.97], [-5.77, 5.01, 8.97], [-10.11, -2.5, 8.97], [-5.77, 6.66, 11.35], [-10.1, -0.83, 11.35], [-8.65, 6.66, 11.35], [-7.21, -0.83, 11.35], [-8.62, -1.59, 13.71], [-4.38, 5.88, 13.74], [-5.78, -1.59, 13.83], [-7.31, 5.87, 13.67], [-8.79, 5.06, 18.17], [-7.42, 7.44, 16.45], [-6.08, 5.12, 15.87], [-10.01, -2.72, 15.85], [-0.0, 3.33, 6.65], [-10.12, 5.84, 6.57], [-11.54, -1.69, 6.57], [-12.96, -4.15, 6.57], [-0.0, 0.0, 9.03], [-12.97, -2.5, 8.97], [-11.54, 5.01, 8.97], [-1.46, 2.49, 8.97], [-11.54, -3.33, 11.35], [-1.44, 4.16, 11.35], [0.0, 1.67, 11.35], [-12.98, -0.83, 11.35], [-14.38, -1.71, 13.71], [-10.06, 5.78, 13.65], [-11.48, -1.66, 13.64], [-12.98, -4.28, 13.62], [-14.19, 4.95, 16.16], [-12.66, -2.8, 15.75], [-11.28, 4.92, 15.89], [-0.59, 2.8, 16.66], [-2.89, 8.33, 6.65], [-13.0, 0.85, 6.57], [-0.0, 8.3, 6.57], [-1.43, 5.84, 6.57], [-2.89, 5.0, 9.03], [-1.43, 7.49, 8.97], [-0.0, 5.01, 8.97], [-4.34, 7.49, 8.97], [0.0, 6.66, 11.35], [-4.33, -0.83, 11.35], [-2.88, 6.66, 11.35], [-1.44, 9.16, 11.35], [-2.92, 8.34, 13.8], [-12.97, 0.78, 13.73], [-0.0, 8.29, 13.72], [-1.5, 5.8, 13.74], [-3.23, 5.01, 16.15], [-1.27, 7.42, 16.0], [-0.05, 5.18, 15.96], [-4.72, 7.64, 16.41], [-11.69, -0.8, 29.07], [-1.15, 5.98, 29.07], [-0.13, 2.98, 29.07], [-12.71, 2.19, 29.07], [-13.63, 0.08, 29.39], [-0.25, 7.97, 29.25], [-12.58, -2.81, 29.25], [-10.81, 1.15, 29.28], [-2.03, 4.02, 29.28], [-2.16, 4.16, 27.1], [-10.68, 1.02, 27.1], [-0.08, 8.21, 27.1], [-12.75, -3.04, 27.1], [-13.63, 5.08, 27.07], [-0.19, 3.09, 27.12], [-12.64, 2.08, 27.11], [-1.1, 6.1, 27.12], [-11.74, -0.93, 27.13], [-11.74, -0.81, 24.98], [-1.1, 5.99, 24.97], [-0.05, 3.17, 24.98], [-12.78, 2.0, 24.98], [-13.63, 0.08, 24.96], [-0.24, 8.05, 24.97], [-12.59, -2.87, 24.96], [-10.76, 1.16, 24.96], [-2.07, 4.01, 24.96], [-2.15, 4.17, 22.83], [-10.69, 1.01, 22.82], [-0.06, 8.22, 22.81], [-12.75, -2.99, 22.79], [-13.61, 5.1, 22.83], [-0.23, 3.04, 22.87], [-12.59, 2.15, 22.86], [-1.13, 6.14, 22.91], [-11.69, -0.97, 22.86], [-11.74, -0.78, 20.68], [-1.06, 5.99, 20.8], [-0.03, 3.2, 20.72], [-12.78, 2.03, 20.68], [-13.61, 0.11, 20.75], [-0.25, 8.08, 20.76], [-12.57, -2.85, 20.68], [-10.73, 1.17, 20.71], [-2.09, 4.02, 20.76], [-1.96, 4.29, 18.73], [-10.61, 1.0, 18.65], [-0.26, 7.92, 18.71], [-12.66, -2.78, 18.58], [-13.76, 5.09, 18.46], [-0.25, 3.0, 18.58], [-12.62, 2.29, 18.53], [-1.02, 6.07, 18.63], [-11.7, -0.78, 18.45], [-6.89, 4.19, 29.07], [-10.76, 5.98, 29.07], [-9.74, 2.98, 29.07], [-7.9, 7.19, 29.07], [-8.82, 5.08, 29.39], [-9.87, -2.02, 29.25], [-7.77, 2.19, 29.25], [-6.0, 6.14, 29.28], [-11.64, 4.02, 29.28], [-11.78, 4.16, 27.1], [-5.87, 6.01, 27.1], [-9.7, -1.79, 27.1], [-7.95, 1.96, 27.1], [-8.82, 0.08, 27.07], [-9.81, 3.09, 27.12], [-7.84, 7.08, 27.11], [-10.71, 6.1, 27.12], [-6.93, 4.07, 27.13], [-6.93, 4.18, 24.98], [-10.71, 5.99, 24.97], [-9.67, 3.17, 24.98], [-7.97, 7.0, 24.98], [-8.82, 5.08, 24.96], [-9.86, -1.95, 24.97], [-7.79, 2.12, 24.96], [-5.96, 6.16, 24.96], [-11.69, 4.01, 24.96], [-11.72, 4.19, 22.8], [-5.93, 5.94, 22.81], [-9.68, -1.81, 22.77], [-7.97, 1.99, 22.77], [-8.82, 0.09, 22.82], [-9.84, 3.08, 22.84], [-7.8, 7.09, 22.85], [-10.71, 6.15, 22.88], [-6.97, 4.01, 22.89], [-6.86, 4.21, 20.8], [-10.71, 5.99, 20.76], [-9.68, 3.13, 20.67], [-7.95, 7.02, 20.67], [-8.8, 5.07, 20.53], [-9.85, -1.9, 20.7], [-7.77, 2.11, 20.67], [-5.92, 6.15, 20.63], [-11.72, 4.03, 20.69], [-11.88, 4.37, 18.64], [-5.69, 5.88, 18.43], [-9.86, -1.99, 18.63], [-7.8, 2.09, 18.53], [-8.78, 0.03, 18.54], [-9.86, 3.07, 18.43], [-7.82, 7.12, 18.44], [-10.73, 6.12, 18.58], [-6.88, 4.07, 18.59], [-2.08, 9.19, 29.07], [-5.96, 0.98, 29.07], [-4.93, 7.97, 29.07], [-3.09, 2.19, 29.07], [-4.01, 0.08, 29.39], [-5.06, 2.98, 29.25], [-2.97, 7.19, 29.25], [-1.2, 1.15, 29.28], [-6.84, -0.98, 29.28], [-6.97, -0.84, 27.1], [-1.06, 1.02, 27.1], [-4.89, 3.21, 27.1], [-3.14, 6.95, 27.1], [-4.01, 5.08, 27.07], [-5.0, 8.09, 27.12], [-3.03, 2.08, 27.11], [-5.91, 1.1, 27.12], [-2.12, 9.06, 27.13], [-2.12, 9.18, 24.98], [-5.9, 0.99, 24.97], [-4.86, 8.16, 24.98], [-3.17, 2.0, 24.98], [-4.01, 0.08, 24.96], [-5.05, 3.05, 24.97], [-2.98, 7.12, 24.96], [-1.15, 1.16, 24.96], [-6.88, -0.99, 24.96], [-6.94, -0.84, 22.81], [-1.08, 0.99, 22.82], [-4.92, 3.19, 22.81], [-3.18, 6.94, 22.82], [-4.03, 5.07, 22.83], [-5.05, 8.01, 22.87], [-2.99, 2.14, 22.87], [-5.95, 1.15, 22.86], [-2.09, 9.01, 22.89], [-2.16, 9.2, 20.76], [-5.91, 0.97, 20.69], [-4.89, 8.09, 20.7], [-3.19, 1.94, 20.7], [-4.05, 0.04, 20.75], [-5.06, 3.01, 20.64], [-2.97, 7.09, 20.74], [-1.11, 1.16, 20.77], [-6.91, -1.0, 20.72], [-6.87, -0.81, 18.67], [-1.24, 0.94, 18.73], [-5.06, 2.92, 18.54], [-3.04, 7.07, 18.66], [-3.87, 4.98, 18.47], [-5.04, 7.94, 18.54], [-3.01, 2.14, 18.65], [-5.84, 0.96, 18.47], [-2.21, 9.07, 18.59]], "largest_force_eV_per_A": 0.081}, "notes_on_the_results": {"warnings": ["The joined cell has rearranged, moving an atom of Sc in ScAl₃ by 2.1 Å, and another search could end elsewhere."]}, "run_times": ["structure search with the learned potential PET-MAD and D3 (262 atoms): 402 s on 16 vCPUs (Intel Xeon).", "r²SCAN+rVV10 relaxation of a slab in our DFT code, 3 runs (100 to 262 atoms): 73 to 1,351 s each on 16 vCPUs (Intel Xeon).", "r²SCAN+rVV10 single point of a slab in our DFT code, 3 runs (100 to 262 atoms): 71 to 547 s each on 16 vCPUs (Intel Xeon)."]}